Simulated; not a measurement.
{"formula": "Na2CeMnCl8", "space_group": "P2/m", "property": "magnetocrystalline anisotropy and orbital moments", "method": {"name": "r²SCAN with spin–orbit coupling, in the projected form, by second variation", "program": "dft", "known_error": "On insulators with first-row d³ or high-spin d⁵ ions in our tests, it missed the measured anisotropy by up to 0.35 meV per magnetic atom. On eight of those in the DFT code, second variation missed by up to 0.13 meV, which was half of that crystal's measured value, and gave the wrong sign for one with a tiny anisotropy. r²SCAN has no unique form for spins that can tilt. On 60 random magnets with small cells, in the DFT code but with older PAW data and coarser k-meshes, the spin–orbit part in its multicollinear form, which we trust less, differed from the projected form's by a median of 21%, and had the other sign for 6. In the projected form, second variation came within 10% of self-consistent runs for 56 of the 58 of those that had both."}, "notes": ["These values belong to the calculated collinear order, which may well not be the real one, and another order would have others.", "The anisotropy is for 0 K, and includes the dipolar energy. We haven't tested the orbital moments against measurements.", "The remaining notes are on the crystal's structure and ground state.", "In our tests on five chlorides and bromides, the gap in r²SCAN with a U was up to 1.5 eV too narrow.", "r²SCAN+U+rVV10 can choose the wrong magnetic order, or give one to a crystal that really has none."], "caution": "Some of these results are doubtful; see the notes after them.", "values": {"anisotropy_constant_MJ_per_m3": 0.11, "anisotropy_energy_meV_per_magnetic_atom": 0.21, "easy_axis": "[3 0 −2]", "hard_axis": "[0.77 0 1]", "direction_is_clear_of_the_known_error": false, "spin_magnetisation_T": 0.19, "orbital_moments_μB": {"spins along [3 0 −2]": {"Ce": -0.091, "Mn": 0.003}, "spins along b": {"Ce": -0.021, "Mn": 0.001}}}, "structure": {"cell": {"a": 6.083, "b": 7.981, "c": 6.39, "beta": 93.16}, "sites": [["Na", "2i", 0, 0.2682, 0], ["Ce", "1g", 0.5, 0, 0.5], ["Mn", "1h", 0.5, 0.5, 0.5], ["Cl", "2m", 0.2435, 0, 0.1601], ["Cl", "2n", 0.2609, 0.5, 0.1908], ["Cl", "4o", 0.2691, 0.2498, 0.6523]], "relaxed_in": "r²SCAN+U+rVV10 (U = 1.7 eV on Mn)", "starting_structure": "a calculated one from the Alexandria database"}, "ground_state": {"method": "r²SCAN+U+rVV10", "program": "dft", "energy_above_hull_meV_per_atom": 37, "magnetic_order": "ferromagnetic", "kind_of_order_is_decided_in_this_method": false}, "notes_on_the_results": {"notes": ["Spin–orbit coupling is added to the collinear state by second variation. In r²SCAN the spin moments within atomic spheres are Ce 0.17, Mn 4.30 μB. This calculation leaves out the U, so its moments and gap differ from the ground state's. Without spin–orbit coupling, and on a rough k-mesh, the gap is about 0.3 eV.", "The easiest direction comes out as [3 0 −2]. Spins along b cost 0.210 meV per magnetic atom more, and along [0.77 0 1], the hardest, 0.764. The barrier between the first two is K = 0.108 MJ/m³, to within about 0.001 from the k-points and their smearing. In our tests on insulators semilocal functionals have missed by as much as this K, so which direction is easiest is in some doubt.", "In meV per magnetic atom, the energy along b less that along [3 0 −2] is made of +0.205 from spin–orbit coupling in second variation and +0.005 from the dipolar fields between the atoms (without a sample's shape). Half the change in each element's spin–orbit energy is Na +0.000, Ce +0.319, Mn −0.040, Cl +0.016. That splits what two elements cause together equally between them, and would add up to the first part if second order were exact. Here the shares add up to +0.295, which is far from it, so they are at best a rough guide to which element causes the anisotropy.", "Orbital moments are means over a site's atoms, projected on orthogonalised (Löwdin) atomic orbitals, in second variation, and positive where parallel to the atom's spin.", "The anisotropy field 2|K|/M would be 1.45 T and the hardness 1.96, but no field, magnetic hardness or energy product is given as a value where μ₀M is under 0.2 T.", "The dipolar part is summed over the spin density of the run without spin–orbit coupling. It leaves out each atom's field on itself, taking an atom to be all the points that lie nearest to it. With touching spheres as the atoms, it would be +0.008 meV per magnetic atom, in place of +0.005.", "In its projected form, r²SCAN sees the spin density only along the direction that is being tested, so a tilt of the spins away from that direction has no exchange field.", "The finest k-mesh has 480 points, with a smearing of 0.05 eV. The directions are compared by their free energies at that smearing. The PAW data and the cutoff, of 528 eV, are the defaults of the DFT code.", "The remaining notes are on the crystal's structure and ground state.", "The magnetic order is undecided, since the lowest states are too close to rank with confidence."]}, "run_times": {"this_property": ["r²SCAN single point (12 atoms, 60 k-points, spin-polarised): 44 s on 4 vCPUs (Intel Xeon).", "NumPy and SciPy, dipolar sum over the spin density: 16 s on 4 vCPUs (Intel Xeon).", "r²SCAN single point with force-theorem magnetic anisotropy, continued from the converged state (12 atoms, 60 k-points, 480-point k-mesh for the non-self-consistent bands, spin-polarised): 5.8 min on 4 vCPUs (Intel Xeon).", "Together these used 27 vCPU-minutes."]}}